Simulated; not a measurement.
{"formula": "Mg2Pt3O8", "space_group": "C2/m", "property": "point defect", "of": {"defect": "Sc on Mg's site"}, "method": {"name": "r²SCAN supercell at one k-point, searched from several starting structures in PBEsol, relaxed in VASP, given its energies by single points in our DFT code, corrected for its size, and set against HSE06's band edges", "program": "VASP 6.6.1 for the supercells' structures, with our DFT code for their energies, our DFT code for the band edges and the permittivity, and pydefect 0.10.1 for the correction", "known_error": "Twenty donors' levels were 0.15 eV from measured ones on average, but the seven deeper than 0.1 eV were 0.4 off and the worst 1.4; formation energies were 0.5 eV off for Schottky and Frenkel pairs, nearly all in halides, and a like calculation of neutral oxygen vacancies was 0.8 eV off. All those tests but the oxygen vacancies' had VASP's energies for the supercells, and not our DFT code's. The cells weren't relaxed again in our DFT code, which would usually change the energies only slightly. A capture's relaxation and emission peak are more sensitive to that."}, "notes": ["Charges from +1 to −1 were calculated, in a supercell of 78 atoms whose images lie 9.6 Å apart. There, at one mean-value k-point, away from Γ, VASP relaxed eleven defect structures with PBEsol, and then, with r²SCAN, the best at each charge that the defect held. A relaxation stops, often at its first step in the second functional, once it is predicted to gain under 4 meV more in the first or 8 meV in the second, and that gain is counted. One that runs out of steps may have up to 50 meV left. The size correction (after Kumagai and Oba) uses a static permittivity of 7.3 to 10.3 by axis.", "Where Sc has a partly filled d or f shell, its levels are less sure, since r²SCAN misplaces such a shell.", "The remaining notes are on the crystal's structure and ground state.", "In our tests on compounds of Rh, Ir, Pd, Pt or Au with oxygen or a halogen, the gap in r²SCAN was typically 30 to 50% narrower than HSE06's, which may itself be too wide."], "caution": "Some of these results are doubtful; see the notes after them.", "values": {"host_band_gap_eV": 3.04, "stable_charges": [1, 0, -1], "transition_levels": [{"charges": "+1/0", "above_valence_band_eV": 2.05, "below_conduction_band_eV": 0.99}, {"charges": "0/-1", "above_valence_band_eV": null, "below_conduction_band_eV": null}], "formation_energy_with_fermi_level_at_valence_band_top_eV": {"+1": -0.03, "0": 2.02, "-1": 4.25}, "formation_energy_with_fermi_level_in_mid_gap_eV": 1.49, "growth_for_these_energies": {"chemical_potentials_from_elements_at_0_K_eV": {"Sc": -9.38, "Mg": -5.71}, "in_equilibrium_with": ["the phases into which the crystal would decompose, in its place", "solid PtO₂ from the Materials Project", "solid Mg₂PtO₄ (structure by analogy)", "solid MgPt₃O₆ from the Materials Project", "solid Pt₂Sc₂O₇ from the Materials Project"]}, "unpaired_electrons": {"+1": 0, "0": 1, "-1": 0}, "capture_of_a_carrier": {"charge_before": 0, "captures": "hole", "zero_phonon_line_eV": 2.05, "relaxation_energy_eV": null, "mean_phonon_energy_meV": null, "huang_rhys_factor": null, "classical_barrier_to_nonradiative_capture_eV": null, "emission_peak_if_radiative_eV": null, "emission_width_at_300_K_eV": null}}, "structure": {"cell": {"a": 9.634, "b": 6.03, "c": 5.297, "beta": 100.75}, "sites": [["Mg", "4i", 0.2976, 0, 0.9202], ["Pt", "2a", 0, 0, 0], ["Pt", "4h", 0, 0.2516, 0.5], ["O", "4i", 0.1046, 0, 0.3645], ["O", "4i", 0.3961, 0, 0.6274], ["O", "8j", 0.1224, 0.2276, 0.8574]], "relaxed_in": "r²SCAN", "starting_structure": "a calculated one from the Alexandria database"}, "ground_state": {"method": "r²SCAN", "program": "our DFT code", "energy_above_hull_meV_per_atom": 35, "magnetic_order": "none"}, "notes_on_the_results": {"notes": ["Aligned by the mean electrostatic potential, HSE06's valence-band top lies 0.91 eV below r²SCAN's, and its conduction-band bottom 0.44 eV above r²SCAN's, whose gap is 1.69 eV with the supercell's settings. These values leave out spin–orbit coupling, which widens the ground state's gap by 0.04 eV. Unless it is said below, a deep level stays put while those edges move, so its depth changes by that edge's shift.", "The formation energies and levels are from single points in our DFT code with r²SCAN, at the same k-point, on the structures that VASP relaxed: the perfect cell's and the defect's at charges of +1, 0 and −1. The elements' energies are our DFT code's too, as the chemical potentials are. The structures, the spins, the orbitals that decide which states count and the relaxation that follows a capture are VASP's. So are r²SCAN's own gap and band edges above.", "At a charge of +1, it has 5 O at 1.95 to 2.16 Å, where Mg had 5 O at 1.96 to 2.15 Å. At a charge of 0, with one unpaired electron and 57% of the atoms' spin on one Pt, it has 5 O at 1.97 to 2.16 Å, where Mg had 5 O at 1.96 to 2.15 Å. At a charge of −1, it has 5 O at 2.00 to 2.25 Å, where Mg had 5 O at 1.96 to 2.15 Å, and 2 O atoms have moved 0.6 to 0.7 Å off their sites.", "By these energies the crystal can't form from O₂ at 1000 K and 1 bar (−1.10 eV for O), so, of the growths that its competing phases allow, the one that needs the least of that gas is taken, whether or not it is the best. These energies put the crystal 35 meV per atom above its competing phases of other formulas, so it is taken as level with them, which narrows the chemical potentials' range or fixes them.", "At a charge of 0 the defect can capture a hole from the valence-band top, which frees 2.05 eV. The energy that the atoms then give to phonons is uncertain, since before they move the captured carrier may lie partly in a band, so it isn't given, and nor is what follows from it. Any error in HSE06's gap passes into these energies.", "With the Fermi level less than 0.03 eV above the valence-band top its energy is below zero, so it would form until it had pushed the Fermi level back.", "The charge 0 is stable by only 0.09 eV, which is within this method's error, so it may not be stable at all. Only the nearest neighbours are listed, so longer bonds may be left out. In such a compound of Pt, HSE06's gap may be too wide as well as too narrow, and the levels' depths err with it. The edges' error also passes into the formation energies of charged states, and of those with a shallow or localised carrier.", "At one or more charges, the potentials at the distant atoms, on which the correction for the supercell's size is aligned, disagree among themselves. So that correction is unusually uncertain there, and the values that it's likeliest to spoil aren't given.", "The remaining notes are on the crystal's structure and ground state.", "Another structure of this formula, one built by analogy with a form of Ca₂Pt₃O₈, in space group R-3m, lies 8 meV per atom below the crystal."]}, "run_times": {"this_property": ["Our DFT code, r²SCAN single point (13 atoms, 72 k-points): 11 s on 4 vCPUs (Intel Xeon).", "Our DFT code, HSE06 single point with band energies (13 atoms, 75 k-points, bands at 6 k-points): 98 s on 16 vCPUs (Intel Xeon).", "Our DFT code, r²SCAN single point with band energies (13 atoms, 135 k-points, bands at 4 k-points): 14 s on 4 vCPUs (Intel Xeon).", "Our DFT code, r²SCAN DFPT Γ-point phonons, permittivity and Born charges with their ground state (13 atoms, 5×5×5 k-mesh, further k-points of its own for the field's response): 51 s on 16 vCPUs (AMD EPYC).", "pydefect, finite-size charge corrections, 12 runs: 2 to 3 s each on 4 vCPUs, summing to 27 s.", "Our DFT code, r²SCAN single point, 4 runs (78 atoms, 1 k-point): from 39 s (charged cell) to 74 s (spin-polarised) on 4 vCPUs (Intel Xeon), summing to 3.2 min.", "Its runs, timed or not, include those on the perfect crystal, and any on an element, but not those behind its hull of competing phases."]}}